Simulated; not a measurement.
{"formula": "C13H19ClO3", "space_group": "P-1", "property": "spin–orbit splittings at the band edges", "method": {"name": "r²SCAN with spin–orbit coupling", "program": "dft", "known_error": "In our tests on 11 semiconductors with no atom heavier than tellurium, r²SCAN's split-off energies were typically 5% under the measured ones (in Carrier and Wei, arXiv:cond-mat/0403409), while its gaps are usually too narrow, and its spin splittings have had only one test against measurement (Sakano et al., arXiv:1205.3005)."}, "notes": ["The bands, and so the gap, were made self-consistent with spin–orbit coupling, with no atom moved.", "The crystal has an inversion, which with time reversal keeps every level twofold, so no band's spins are split.", "Coordinates of k are in the reciprocal axes of the conventional cell.", "The remaining notes are on the crystal's structure and ground state.", "In a crystal of molecules, the gap in r²SCAN+rVV10 was typically 35 to 45% narrower than by G₀W₀ in our tests."], "structure": {"cell": {"a": 8.009, "b": 8.152, "c": 10.759, "alpha": 103.38, "beta": 95.3, "gamma": 118.31}, "sites": [["C", "2i", 0.019, 0.3046, 0.2777], ["C", "2i", 0.0658, 0.7248, 0.1752], ["C", "2i", 0.0796, 0.4472, 0.661], ["C", "2i", 0.1045, 0.7092, 0.3127], ["C", "2i", 0.1476, 0.6579, 0.7397], ["C", "2i", 0.1633, 0.908, 0.4128], ["C", "2i", 0.1945, 0.4483, 0.2381], ["C", "2i", 0.2407, 0.8628, 0.135], ["C", "2i", 0.2725, 0.6631, 0.3273], ["C", "2i", 0.3539, 0.3976, 0.2492], ["C", "2i", 0.4024, 0.8134, 0.149], ["C", "2i", 0.4267, 0.3597, 0.1293], ["C", "2i", 0.4508, 0.8075, 0.2878], ["H", "2i", 0.0502, 0.4322, 0.5569], ["H", "2i", 0.0484, 0.9419, 0.3951], ["H", "2i", 0.0626, 0.3076, 0.3775], ["H", "2i", 0.1485, 0.4363, 0.1357], ["H", "2i", 0.1975, 0.4176, 0.6796], ["H", "2i", 0.1786, 0.8962, 0.5116], ["H", "2i", 0.1947, 0.8603, 0.0357], ["H", "2i", 0.1981, 0.6841, 0.8441], ["H", "2i", 0.2687, 0.7581, 0.7056], ["H", "2i", 0.3, 0.0302, 0.4089], ["H", "2i", 0.2955, 1.0109, 0.2012], ["H", "2i", 0.3059, 0.273, 0.0422], ["H", "2i", 0.3557, 0.6732, 0.0753], ["H", "2i", 0.3913, 0.6117, 0.4712], ["H", "2i", 0.4349, 0.2295, 0.7012], ["H", "2i", 0.4675, 0.0764, 0.8719], ["H", "2i", 0.5114, 0.2899, 0.1407], ["H", "2i", 0.5226, 0.5008, 0.1149], ["H", "2i", 0.51, 0.9529, 0.3589], ["O", "2i", 0.0977, 0.3672, 0.8965], ["O", "2i", 0.3221, 0.6808, 0.4619], ["O", "2i", 0.4192, 0.3917, 0.3543], ["Cl", "2i", 0.0609, 0.9453, 0.8222]], "relaxed_in": "r²SCAN+rVV10", "starting_structure": "a measured one from the Crystallography Open Database"}, "values": {"r²SCAN_gap_without_the_coupling_eV": 4.0, "r²SCAN_gap_with_the_coupling_eV": 4.0, "valence_top_at": "zone-boundary point k = (0.5, −0.5, 0)", "conduction_bottom_at": "near k = (0.33, −0.25, 0.08)", "valence_spin_splitting_meV": 0, "valence_spin_splitting_coefficient_α_eV_Å": 0, "conduction_spin_splitting_meV": 0, "conduction_spin_splitting_coefficient_α_eV_Å": 0}, "ground_state": {"method": "r²SCAN+rVV10", "program": "dft", "energy_above_hull_meV_per_atom": 137, "magnetic_order": "none"}, "notes_on_the_results": {"notes": ["Without the coupling, neither edge is a threefold level that lies clear of the other bands, so no split-off energy is given.", "The remaining notes are on the crystal's structure and ground state.", "Its volume ends 6% smaller than in the measured structure from which it began. The calculation leaves out thermal and zero-point expansion."]}, "run_times": {"this_property": ["r²SCAN single point, 2 runs (72 atoms): 8 s (18 k-points) and 33 s (80 k-points) on 16 vCPUs (Intel Xeon).", "r²SCAN single point with band energies, 2 runs (72 atoms, 18 k-points): 20 s (bands at 98 k-points) and 23 s (bands at 52 k-points) on 16 vCPUs.", "r²SCAN+SOC single point with band energies (72 atoms, 18 k-points, with a search for the band edges over many further k-points): 27 s on 16 vCPUs (Intel Xeon).", "Together these used 30 vCPU-minutes."]}}